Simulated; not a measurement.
{"formula": "Tm3Cu4Ge4", "space_group": "Immm", "property": "electric field gradients and quadrupole couplings", "method": {"name": "r²SCAN", "program": "our DFT code", "known_error": "In our tests on 74 crystals, 83 quadrupole couplings of various elements lay typically 10% from the measured ones, and within 25% four times in five, though small ones can be far off."}, "notes": ["The gradients are for atoms at rest. Vzz is the tensor's principal value of largest size. A coupling is the size of eQVzz/h, for the isotope's tabulated quadrupole moment Q (Stone, IAEA, INDC(NDS)-0833, 2021). A site's number counts its element's sites in the structure's order.", "In our tests on five metals of lanthanides with 4f in the core, each relaxed in both codes, our DFT code's and VASP's gradients at atoms other than the lanthanide and Pt differed by up to a quarter, and small ones and their asymmetries by more.", "Any hyperfine field from the 4f moments of Tm is left out.", "The remaining notes are on the crystal's structure and ground state.", "Tm is calculated as trivalent, with its 4f electrons held in the core, so their moment and levels are left out. Its PAW file is pslibrary's, regenerated with an added f projector that was set by agreement with VASP."], "caution": "Some of these results are doubtful; see the notes after them.", "values": {"sites": {"Tm1": {"Vzz_1e21_V_per_m2": null}, "Tm2": {"Vzz_1e21_V_per_m2": null}, "Cu": {"Vzz_1e21_V_per_m2": -1.72, "asymmetry": 0.73, "Vzz_axis": "at 53° to its shortest bond (to Ge)", "isotope": "63Cu", "quadrupole_coupling_size_MHz": 9.12, "highest_NQR_line_MHz": 4.95}, "Ge1": {"Vzz_1e21_V_per_m2": 8.05, "asymmetry": 0.43, "isotope": "73Ge", "quadrupole_coupling_size_MHz": 38.2, "highest_NQR_line_MHz": 6.26}, "Ge2": {"Vzz_1e21_V_per_m2": 7.46, "asymmetry": 0.63, "isotope": "73Ge", "quadrupole_coupling_size_MHz": 35.3, "highest_NQR_line_MHz": 5.7}}}, "structure": {"cell": {"a": 4.124, "b": 6.573, "c": 13.692}, "sites": [["Tm", "2a", 0, 0, 0], ["Tm", "4j", 0.5, 0, 0.3701], ["Cu", "8l", 0, 0.3096, 0.3304], ["Ge", "4h", 0, 0.1921, 0.5], ["Ge", "4i", 0, 0, 0.2168]], "relaxed_in": "r²SCAN", "starting_structure": "a measured one from the Crystallography Open Database"}, "ground_state": {"method": "r²SCAN", "program": "our DFT code", "energy_above_hull_meV_per_atom": 0, "magnetic_order_without_4f_moments": "none"}, "notes_on_the_results": {"notes": ["In 10²¹ V/m², Vzz comes out as +6.19 (asymmetry 0.92) at Tm1 and +6.65 (asymmetry 0.06) at Tm2. That isn't given as a value, since the 4f electrons are frozen as a round shell, which leaves out their own gradient.", "At Cu, a coarser mesh of k-points changes the gradient by 5%.", "By Löwdin's projections, Cu's d orbitals hold 9.71 electrons, and dxy + dx²−y² − (dxz + dyz)/2 − dz² is +0.01, with z along the axis of Vzz. These counts move charge from anions to cations, so they compare only between sites with like neighbours, and to about 0.03 electron. A positive imbalance makes Vzz more positive, but uneven p orbitals, which aren't counted, often outweigh it.", "At Ge1 and Ge2, a coarser mesh of k-points may change the gradient by up to a quarter, or by 0.04 × 10²¹ V/m² where it is small.", "Where the asymmetry is near 1, Vzz's sign and axis say little."]}, "run_times": {"this_property": ["Our DFT code, r²SCAN single point with electric field gradients (11 atoms, 1,024 k-points): 25 s on 16 vCPUs (AMD EPYC).", "Our DFT code, r²SCAN single point with electric field gradients (11 atoms, 480 k-points): 34 s on 4 vCPUs (AMD EPYC).", "Our DFT code, r²SCAN single point (11 atoms, 480 k-points): 49 s on 4 vCPUs (AMD EPYC).", "Together these used 12 vCPU-minutes."]}}